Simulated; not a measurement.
{"formula": "PtAlTaO6", "space_group": "P4_2nm", "property": "electric field gradients and quadrupole couplings", "method": {"name": "r²SCAN", "program": "dft", "known_error": "In our tests on 74 crystals, 83 quadrupole couplings of various elements lay typically 10% from the measured ones, and within 25% four times in five, though small ones can be far off."}, "notes": ["The gradients are for atoms at rest. Vzz is the tensor's principal value of largest size. A coupling is the size of eQVzz/h, for the isotope's tabulated quadrupole moment Q (Stone, IAEA, INDC(NDS)-0833, 2021). A site's number counts its element's sites in the structure's order.", "Spin–orbit coupling is left out, which can move the gradients at and beside Pt and Ta. In our tests it moved some heavy elements' by next to nothing, and Bi's in Bi₂Se₃ by over half.", "The remaining notes are on the crystal's structure and ground state.", "In our tests on compounds of Rh, Ir, Pd, Pt or Au with oxygen or a halogen, the gap in r²SCAN was typically 30 to 50% narrower than HSE06's, which may itself be too wide."], "caution": "Some of these results are doubtful; see the notes after them.", "values": {"sites": {"Pt": {"Vzz_1e21_V_per_m2": null}, "Al": {"Vzz_1e21_V_per_m2": -0.53, "asymmetry": 0.82, "Vzz_axis": "along c", "isotope": "27Al", "quadrupole_coupling_size_MHz": 1.9, "highest_NQR_line_MHz": 0.516}, "Ta": {"Vzz_1e21_V_per_m2": -12.6, "asymmetry": 0.58, "isotope": "181Ta", "quadrupole_coupling_size_MHz": 964, "highest_NQR_line_MHz": 199}, "O1": {"Vzz_1e21_V_per_m2": 11.3, "asymmetry": 0.43, "isotope": "17O", "quadrupole_coupling_size_MHz": 6.98, "highest_NQR_line_MHz": 2.02}, "O2": {"Vzz_1e21_V_per_m2": 11.5, "asymmetry": 0.65, "isotope": "17O", "quadrupole_coupling_size_MHz": 7.14, "highest_NQR_line_MHz": 2.0}, "O3": {"Vzz_1e21_V_per_m2": 11.6, "asymmetry": 0.47, "isotope": "17O", "quadrupole_coupling_size_MHz": 7.17, "highest_NQR_line_MHz": 2.07}}}, "structure": {"cell": {"a": 4.58, "c": 9.005}, "sites": [["Pt", "2a", 0, 0, 0], ["Al", "2a", 0, 0, 0.334], ["Ta", "2a", 0, 0, 0.6698], ["O", "4c", 0.1902, 0.1902, 0.4968], ["O", "4c", 0.1906, 0.1906, 0.1745], ["O", "4c", 0.2064, 0.2064, 0.8287]], "relaxed_in": "r²SCAN", "starting_structure": "a calculated one from the Alexandria database"}, "ground_state": {"method": "r²SCAN", "program": "dft", "energy_above_hull_meV_per_atom": 28, "magnetic_order": "none"}, "notes_on_the_results": {"notes": ["In 10²¹ V/m², Vzz comes out as +6.09 (asymmetry 0.42) at Pt. That isn't given as a value, since it's what is left of large parts that cancel, on which our codes have disagreed.", "By Löwdin's projections, Al's p orbital along the axis of Vzz holds 0.44 electrons, and the two across it 0.43 each on average. These counts move charge from anions to cations, so they compare only between sites with like neighbours, and to about 0.03 electron. In our tests an imbalance of under 0.2 electron followed the gradient poorly.", "Where the asymmetry is near 1, Vzz's sign and axis say little."]}, "run_times": {"this_property": ["r²SCAN single point with electric field gradients (18 atoms, 192 k-points): 14 s on 4 vCPUs (AMD EPYC).", "r²SCAN single point (18 atoms, 192 k-points): 16 s on 4 vCPUs (AMD EPYC).", "Together these used 2.0 vCPU-minutes."]}}